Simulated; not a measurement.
{"formula": "BaY4Au5", "space_group": "P4/mmm", "property": "relaxed structure and formation energy", "method": {"name": "r²SCAN", "program": "our DFT code", "known_error": "On alloys and other crystals with few anions or none in our tests, it missed measured formation enthalpies by 0.05 eV per atom and volumes by 1.5% on average. Its competing phases and elements may have used any of our builds. Put on one zero, their energies agreed within 0.13 meV per atom in nine of ten, but about one magnetic run in fifty ended in another state."}, "notes": ["A learned potential took the relaxation's first steps, and DFT finished it. No distortion of lower symmetry was looked for, except any that an order of spins or orbitals brings, so the crystal may be unstable against one.", "The values with spin–orbit coupling rest on a further run, with no atom moved. All the others leave it out. In our tests on six compounds, our DFT code and VASP differed by 0.01 eV per atom on average in the coupling's effect on the formation energy.", "The hull is built from a list of measured and predicted phases of these elements, in the same method. Most of those were relaxed by a learned potential and then loosely by DFT, which in a few left the potential's cell as it was.", "In our tests the cohesive energies of 22 transition metals missed by 0.4 eV per atom on average, and a compound carries its elements' errors in proportion.", "The states at the Fermi level are averaged over about 0.1 eV.", "A label such as Y1 counts that element's sites, in the structure's order.", "The formation energy is relative to bcc Ba, hcp Y (ferromagnetic in r²SCAN, unlike the real metal; the moments lower that metal by about 40 meV per Y atom) and fcc Au.", "Our list of phases has no other structure of this formula, so none was compared."], "values": {"formation_energy_eV_per_atom": -0.87, "energy_above_hull_meV_per_atom": 53, "cohesive_energy_eV_per_atom": 4.43, "band_gap_eV": 0.0, "states_at_fermi_level_per_eV_per_atom": 0.61, "unenhanced_sommerfeld_coefficient_mJ_per_K2_per_mol_of_atoms": 1.44, "density_g_per_cm3": 10.03, "volume_Å3_per_atom": 24.46, "magnetic_order": "none", "formation_energy_with_spin_orbit_eV_per_atom": -0.895, "band_gap_with_spin_orbit_eV": 0.0, "states_at_fermi_level_with_spin_orbit_per_eV_per_atom": 0.58, "dimensions_of_bonding": 3, "is_polar": false, "nearest_neighbours_Å": {"Y–Au": 3.0, "Ba–Au": 3.5}, "neighbours": {"Ba": "8 Au at 3.50 Å, 4 Ba at 3.64 Å and 2 Y at 3.92 Å", "Y1": "8 Au (4 at 3.00 and 4 at 3.13 Å), 5 Y (1 at 3.55 and 4 at 3.64 Å) and 1 Ba at 3.92 Å", "Y2": "8 Au (4 at 3.12 and 4 at 3.13 Å) and 6 Y (1 at 3.54, 1 at 3.55 and 4 at 3.64 Å)", "Au1": "8 Y at 3.12 Å and 6 Au (2 at 3.55 and 4 at 3.64 Å)", "Au2": "4 Y at 3.00 Å, 1 Au at 3.32 Å and 4 Ba at 3.50 Å", "Au3": "8 Y at 3.13 Å and 6 Au (1 at 3.32, 1 at 3.55 and 4 at 3.64 Å)"}, "lowest_mixture_of_other_formulas": [{"formula": "YAu", "space_group": "Cmcm", "share_of_atoms": 0.8, "formation_energy_eV_per_atom": -0.957, "structure_is_from": "the Materials Project"}, {"formula": "BaAu", "space_group": "Pnma", "share_of_atoms": 0.2, "formation_energy_eV_per_atom": -0.789, "structure_is_from": "the Materials Project"}], "energy_above_that_mixture_meV_per_atom": 53}, "structure": {"cell": {"a": 3.638, "c": 18.48}, "sites": [["Ba", "1a", 0, 0, 0], ["Y", "2g", 0, 0, 0.212], ["Y", "2g", 0, 0, 0.4042], ["Au", "1d", 0.5, 0.5, 0.5], ["Au", "2h", 0.5, 0.5, 0.1287], ["Au", "2h", 0.5, 0.5, 0.3082]], "relaxed_in": "r²SCAN", "before_relaxation": {"source": "a calculated one from the Alexandria database", "space_group": "P4/mmm", "cell": {"a": 3.659, "c": 18.667}, "sites": [["Ba", "1a", 0, 0, 0], ["Y", "2g", 0, 0, 0.2111], ["Y", "2g", 0, 0, 0.4042], ["Au", "1d", 0.5, 0.5, 0.5], ["Au", "2h", 0.5, 0.5, 0.128], ["Au", "2h", 0.5, 0.5, 0.3088]]}}, "notes_on_the_results": {"notes": ["No lower state came from starting with parallel spins."]}, "run_times": {"relaxation_and_ground_state": ["The learned potential PET-MAD, first guess at the structure, which DFT may not use (10 atoms): 6 s on 4 vCPUs (AMD EPYC).", "Our DFT code, r²SCAN single point, 5 runs (10 atoms): from 12 s (128 k-points, light settings) to 33 s (392 k-points) on 4 vCPUs (Intel Xeon), summing to 1.8 min.", "Our DFT code, r²SCAN relaxation (10 atoms, 144 k-points, 4 steps): 25 s on 4 vCPUs (Intel Xeon).", "Our DFT code, r²SCAN single point with band energies (10 atoms, 256 k-points, bands at 124 k-points): 25 s on 16 vCPUs (Intel Xeon).", "Our DFT code, r²SCAN single point with density of states (10 atoms, 98 k-points, 784-point k-mesh for the density of states): 42 s on 4 vCPUs (Intel Xeon).", "Our DFT code, r²SCAN+SOC single point with density of states (10 atoms, 98 k-points, 784-point k-mesh for the density of states): 67 s on 16 vCPUs (Intel Xeon).", "Together these used 37 vCPU-minutes."]}}